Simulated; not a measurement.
{"formula": "VRhIrZn", "space_group": "F-43m", "property": "plasma frequency and Fermi velocity", "method": {"name": "r²SCAN", "program": "The DFT code and BoltzTraP2 26.3.1", "known_error": "In our tests on 28 metals, its plasma frequencies missed the measured ones by 13% in the median and were mostly too high, most of all in the magnets Fe and FeSn, at 1.7 and 2.6 times the measured."}, "notes": ["BoltzTraP2 interpolated the bands from 145 irreducible k-points. The sums over the Fermi surface are at 300 K, without spin–orbit coupling. The plasma frequency is Drude's, unscreened. All electrons are taken to have one mean free path λ, which isn't calculated. Correlations that make electrons heavier are left out.", "These are the figures of the magnetic order that is given, and can change much with that order.", "The remaining notes are on the crystal's structure and ground state.", "r²SCAN can give a metal moments that are too large, or that the real one lacks, and can choose the wrong order."], "structure": {"cell": {"a": 6.003}, "sites": [["V", "4a", 0, 0, 0], ["Rh", "4c", 0.25, 0.25, 0.25], ["Ir", "4d", 0.75, 0.75, 0.75], ["Zn", "4b", 0.5, 0.5, 0.5]], "relaxed_in": "r²SCAN", "starting_structure": "a calculated one from the Alexandria database"}, "values": {"plasma_frequency_eV": 2.92, "rms_fermi_velocity_1e5_m_per_s": 2.28, "resistivity_times_mean_free_path_1e-16_ohm_m2": 15.4, "spin_polarisation_of_current_percent": 84}, "ground_state": {"method": "r²SCAN", "program": "dft", "energy_above_hull_meV_per_atom": 78, "magnetic_order": "ferromagnetic"}, "notes_on_the_results": {"notes": ["The mean plasma frequency is 2.79 eV for the majority spin and 0.83 eV for the minority spin, which add in squares. In these sums the two spins have 0.83 and 0.01 states per eV and atom, with root-mean-square velocities of 2.20 and 5.10 × 10⁵ m/s. With one relaxation time, the current's spin polarisation is 84%, in favour of the majority spin."]}, "run_times": {"this_property": ["r²SCAN single point with band energies, 3 runs (4 atoms, 16×16×16 k-mesh, spin-polarised): from 34 s (bands at 145 k-points) to 57 s (bands at 320 k-points) on 4 vCPUs (Intel Xeon), summing to 2.1 min.", "BoltzTraP2, band interpolation and Boltzmann transport, 2 runs (4 atoms, 12 bands): 9 s (56 irreducible k-points) and 11 s (145 irreducible k-points) on 4 vCPUs (Intel Xeon).", "Together these used 9.8 vCPU-minutes."]}}